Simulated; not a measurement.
{"formula": "IrSn", "space_group": "P6_3/mmc", "property": "optical response and colour of a metal", "method": {"name": "r²SCAN", "program": "dft", "known_error": "In our tests on 21 metals, its reflectance near 633 nm missed the measured one by 4 percentage points in the median, but by 19 to 28 in copper, TiN and AuAl₂, and in an earlier test by 38 in VN."}, "notes": ["The spectrum is that of independent particles, without local fields or spin–orbit coupling. The free electrons' damping isn't calculated, but taken as 0.1 eV. The transitions between bands are smeared by 0.1 eV, and their lifetimes, which would smooth peaks and dips, are left out.", "A reflectance is a flat surface's at normal incidence, and the colour is that of its mirror reflection in daylight. They and ε are means over polarisations. The film is free-standing and has that mean ε, and the sunlight is AM1.5G. The sphere is far smaller than the wavelength, and a value for a range is a mean over photon energy.", "The lowest plasmon is taken as the first energy at which ε₁ rises through zero with an ε₂ under 2, or under 5 if that zero is sharp. The strongest peak of energy loss can lie far higher. Over 8 eV ε₁ often grazes zero, so the plasmon can be many eV wide, and another zero could have counted. Its energy hasn't been tested against measurement."], "values": {"unscreened_plasma_energy_of_free_electrons_eV": 6.45, "least_unscreened_plasma_energy_over_polarisations_eV": 5.25, "polarisation_of_plasmon_and_onset": "across c", "lowest_plasmon_eV": 16.34, "interband_onset_eV": null, "reflectance_percent": {"450 nm": 50, "550 nm": 54, "633 nm": 58, "650 nm": 59}, "permittivity_at_633_nm": {"ε1": -8.5, "ε2": 17}, "interband_ε2": {"0.5 eV": 8.5, "0.75 eV": 13, "1 eV": 16, "1.25 eV": 18, "1.5 eV": 26, "2 eV": 16, "3 eV": 7.2, "5 eV": 12}, "plasmonic_quality_−ε1/ε2_at_633_nm": 0.51, "colour_CIELAB": {"L*": 79, "a*": 2, "b*": 5, "C*": 5}, "sunlight_absorbed_by_an_opaque_piece_percent": 39, "daylight_through_a_10_nm_film_percent": 31, "width_of_hyperbolic_range_eV": 0.0, "absorption_of_a_small_sphere_in_water_um2_per_um3": {"400 to 700 nm": 20, "700 to 1350 nm": 6.6}, "mean_interband_ε2_from_800_to_2500_nm": 17}, "structure": {"cell": {"a": 3.989, "c": 5.634}, "sites": [["Ir", "2a", 0, 0, 0], ["Sn", "2c", "1/3", "2/3", 0.25]], "relaxed_in": "r²SCAN", "starting_structure": "a measured one from the Crystallography Open Database"}, "ground_state": {"method": "r²SCAN", "program": "dft", "energy_above_hull_meV_per_atom": 0, "magnetic_order": "none"}, "notes_on_the_results": {"notes": ["The free electrons' plasma energy is 6.45 eV (7.0 across c and 5.3 along c). The plasmon is given for light polarised across c, where the crystal conducts best. That polarisation's ε₁ first rises through zero at 1.33 eV, but with an ε₂ of 26 that is too damped to count as a plasmon. The lowest zero that is sharp, or has little loss, is the plasmon at 16.34 eV.", "Up to 8 eV, the mean ε₂ of the transitions between bands has local peaks of 27 at 1.6 eV and 14 at 5.4 eV. For light polarised across c, the ε₂ of the transitions between bands is already over 1 at 0.3 eV, the lowest energy that is looked at, so no onset is given. A clear window, in which it stays under 1 just above the plasmon, is looked for only where the plasmon lies under 5 eV.", "At 633 nm, by axis, ε is −13 + 21i across c and 0.17 + 8.5i along c. Depending on the polarisation, it reflects 68% across c and 39% along c, a contrast of 29 points.", "Between 0.5 and 5 eV, a small sphere of it in water absorbs with its most prominent peak at 3.46 eV, where its cross-section for each volume is 43 μm² per μm³ and ε is −1.6 + 6.0i for the polarisation that absorbs most. The sphere's plasmon needs ε₁ near −3.5 and a small ε₂.", "From 1.94 eV to 3.71 eV, ε₁ is negative for one polarisation and positive for another, and that is the widest of several such stretches. But to count as hyperbolic it has to be larger in size than ε₂ in both, and no such range is 0.05 eV wide. Within that stretch it comes nearest at 2.96 eV, where ε is −5.6 + 8.2i across c and 4.4 + 6.4i along c."]}, "run_times": {"this_property": ["r²SCAN single point with independent-particle optics (4 atoms, 968 k-points, 34 empty bands): 3.4 min on 4 vCPUs (Intel Xeon)."]}}